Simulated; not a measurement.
{"step": "CH3C(CH)NC* → CH3CCH* + CN*", "face": "CoSi(100)", "about": "Part of a network of reactions for the thermal atomic layer deposition of CoSi on itself. The slab was cut from the crystal at rev-vdW-DF2's lattice (a = 4.419 Å), and is 7.5 Å thick, with its lowest 50% of atoms held and Co and Si outermost. In rev-vdW-DF2 it had the lowest surface energy, by only 1 to 3%, of 29 endings of 6 low-index faces that aren't polar, each in its smallest cell, at chemical potentials midway between those of the film's equilibria with its two neighbouring solids. In rev-vdW-DF2's tests of this slab with Cl, CO and an adatom, a finer k-mesh than the energies' moved an energy of adsorption by up to 0.008 eV (0.5%), a wider cell (where the site was the same) by 0.005 eV (0.3%), and more held layers by 0.01 eV (0.7%), where the percentages are of those energies' mean size. The clean slab has no moment in rev-vdW-DF2, but r²SCAN+rVV10 has a magnetic state that is 20 meV an atom lower, which isn't used.", "method": "Plane-wave PAW DFT in our DFT code. rev-vdW-DF2 made the structures and vibrations, from starts that learned potentials proposed, and r²SCAN+rVV10, optB88-vdW and RPBE are single points on those structures. optB88-vdW is close kin to rev-vdW-DF2, so their agreement shows little, and RPBE has no dispersion, so it binds large fragments too weakly. A star marks what is adsorbed. Each fragment is alone in its cell on a clean face, where a film that grows is crowded and rough. Energies are electronic, with no zero-point energy unless they say so. The slab is Co48Si48, with its lowest 48 atoms held, in a cell of 1.17 nm² by 25 Å, with a dipole correction. Its k-mesh is 2×2 shifted for structures and 3×3 for energies, which are extrapolated from a Gaussian smearing of 0.2 eV. Each energy had a search for lower electronic states. rev-vdW-DF2's also tested for a magnet, and the other methods have spin only where it found one. Wavenumbers are with the slab held still, so by the reduced mass the stretch of a bond to one of its atoms is too low, by up to about half where that atom is much the lighter. Reactants and products are each at their lowest found, and apart, from runs that aren't among those timed here. Atoms count as bonded within 1.22 times the sum of their covalent radii plus 0.1 Å, and hollows of different stacking aren't told apart.", "search": "The learned potential PET-MAD began 18 scans and 40 guesses with the bonds half made, and refined the lowest, which it also tried at 24 other places. Another learned potential climbed from 32 copies of the lowest tops. DFT tried 4 of the lowest paths, and a lower one may exist. Moves between sites and conformers are taken to be faster than the step. One calculator jumped between all these structures, which is the likely cause of any warning on its trajectory's energy.", "known_errors": ["Against 15 barriers of small molecules on Ru, Rh, Ir and NiAl, derived from measurements (three are those of functionals that match molecular beams, one of them RPBE), the mean absolute error was 0.41 eV (46% of the mean size) in rev-vdW-DF2, 0.50 (55%) in r²SCAN+rVV10, 0.35 (39%) in optB88-vdW and 0.16 (18%) in RPBE. On average rev-vdW-DF2 put the 7 from the gas 0.56 eV (77%) too low, the 5 splittings on the surface 0.29 eV (31%) too low and the 3 recombinations 0.28 eV (22%) too high. In rev-vdW-DF2, 29 differences between them of over 0.2 eV (0.87 on average) were 58% off, and 86% had the right sign. So rev-vdW-DF2 missed our pass mark (0.2 eV and 25%, with differences under 50% off and 85% right in sign). RPBE met it. Trends between faces are barely tested. No measured case had a halogen, a precursor or a large ligand, or was on Mo or a silicide.", "A random 162 steps were searched again on PET-MAD alone, about three times as hard and from another seed. In rev-vdW-DF2 its top was over 0.1 eV lower (about 14% of a typical barrier) in 24, and that much higher in 11. Only 10 of the lower ones were converged saddles that lead to the products, and those were at most 0.5 eV lower.", "As a test of the program alone, VASP made r²SCAN+rVV10 single points on the same structures for 1099 steps of smaller fragments without spin. Its barriers differed from our DFT code's by a mean 0.004 eV (0.6% of their mean size), and by at most 0.03."], "outcome": "The top is a saddle that was converged on DFT's forces, with a negative curvature along its mode. DFT relaxations from its two sides gave the structures before and after it. Those could stop at 0.05 eV/Å, so either may be a shelf and no true minimum.", "top_above_the_reactants_eV": {"rev-vdW-DF2": 0.98, "r²SCAN+rVV10": 0.94, "optB88-vdW": 1.09, "RPBE": 1.3, "range": "0.36 eV, 33% of their mean size (0.15 eV without RPBE)"}, "reaction_energy_eV": {"rev-vdW-DF2": 0.43, "r²SCAN+rVV10": 0.37, "optB88-vdW": 0.39, "RPBE": 0.35, "range": "0.08 eV, 21% of their mean size (0.06 eV without RPBE)", "signs": "agree"}, "rates": {"about": "By transition-state theory, at kT/h over the highest in free energy of the top and the two sides, with no tunnelling, diffusion or count of equivalent paths. Where two fragments meet, a constant is per site, and is to be multiplied by both coverages. The adsorbate's atoms vibrate harmonically on a rigid slab, with imaginary modes and those under 50 cm⁻¹ raised to that, which understates the entropy of what is loosely bound.", "°C": [200, 300, 400], "forward": {"rev-vdW-DF2_zero_point_change_to_the_top_eV": -0.09, "rev-vdW-DF2_prefactor_over_the_top_at_300_°C_per_s": "3.6e+12", "log10_rate_constant_per_s": {"rev-vdW-DF2": [3.0, 4.7, 5.9], "r²SCAN+rVV10": [3.5, 5.1, 6.3], "optB88-vdW": [1.8, 3.7, 5.1], "RPBE": [-0.4, 1.9, 3.5], "range": [3.9, 3.2, 2.8], "range_without_RPBE": [1.7, 1.4, 1.2]}}, "backward": {"rev-vdW-DF2_zero_point_change_to_the_top_eV": -0.03, "rev-vdW-DF2_prefactor_over_the_top_at_300_°C_per_s": "1.8e+12", "log10_rate_constant_per_s": {"rev-vdW-DF2": [6.7, 7.7, 8.4], "r²SCAN+rVV10": [6.6, 7.6, 8.3], "optB88-vdW": [5.1, 6.4, 7.2], "RPBE": [2.4, 4.2, 5.4], "range": [4.3, 3.5, 3.0], "range_without_RPBE": [1.6, 1.3, 1.2]}}}, "in_rev-vdW-DF2": {"apart": {"CH3C(CH)NC*": "C to 1 Co (×2); C to 1 Co and 1 Si", "CH3CCH*": "C to 1 Co and 1 Si (×2)", "CN*": "C to 1 Co and 1 Si; N to 1 Si"}, "along_the_path": {"before": {"eV_against_the_top_on_the_structures_mesh": -0.44, "parting_N2–C3_Å": 1.49, "bonded": "C to 2 Co and 1 Si; N to 1 Co and 1 Si; C to 1 Co; C to 1 Co and 1 Si"}, "top": {"eV_against_the_top_on_the_structures_mesh": 0.0, "parting_N2–C3_Å": 2.06, "bonded": "C to 2 Co and 1 Si; N to 1 Co and 1 Si; C to 1 Co; C to 1 Co and 1 Si"}, "after": {"eV_against_the_top_on_the_structures_mesh": -0.19, "parting_N2–C3_Å": 2.79, "bonded": "C to 2 Co and 1 Si; N to 1 Co and 1 Si; C to 1 Co; C to 1 Co and 1 Si"}}, "at_the_top": {"bonds_to_the_slab_Å": {"C1–Co(s)": [1.78, 2.18], "C1–Si(s)": [2.29], "N2–Si(s)": [1.96], "N2–Co(s)": [2.09], "C3–Co(s)": [1.92], "C4–Si(s)": [1.88], "C4–Co(s)": [2.02]}, "own_bonds_Å": {"C1–N2": 1.28, "C3–C4": 1.39, "C4–H5": 1.1, "C3–C6": 1.48, "C6–H7": 1.1, "C6–H8": 1.1, "C6–H9": 1.1}, "bader_charge_e": -1.92, "bader_charges_e": {"C1": 0.12, "N2": -1.38, "C3": -0.12, "C4": -0.76, "H5": 0.07, "C6": 0.05, "H7": 0.03, "H8": 0.03, "H9": 0.04}, "work_function_eV": {"clean": 4.79, "with_it": 4.44}, "d_band_centre_of_the_bonded_atoms_when_clean_eV": -1.15, "largest_move_of_a_slab_atom_Å": 0.19, "wavenumbers_cm-1": "292i 138 161 197 254 275 324 394 414 428 498 557 625 773 906 941 993 1078 1334 1378 1394 1419 1430 2915 2974 2994 3005", "structure_Å": "C1 0.00 0.00 0.88; N2 1.25 -0.22 1.08; C3 1.54 -2.18 1.65; C4 0.31 -2.80 1.51; H5 -0.07 -3.53 2.23; C6 2.48 -2.00 2.78; H7 2.03 -1.41 3.59; H8 3.41 -1.51 2.45; H9 2.75 -3.00 3.17; Co(s) 0.96 -0.79 -0.91; Si(s) -0.11 1.66 -0.70; Co(s) -1.56 0.01 0.02; Si(s) 2.55 0.86 0.10; Co(s) 1.63 -3.22 0.03; Si(s) -0.75 -2.23 0.06"}}, "run_times": ["a search for a fragment's poses with the learned potential PET-MAD (105 atoms): 1,236 s on 16 vCPUs (Intel Xeon).", "a search for a step's saddles with the learned potential PET-MAD (105 atoms): 534 s on 16 vCPUs (AMD EPYC).", "rev-vdW-DF2 search for a saddle and its ends in our DFT code, with the learned potential PET-MAD choosing the steps, 2 runs (105 atoms): 435 to 597 s each on 16 vCPUs (AMD EPYC).", "rev-vdW-DF2 relaxation of a slab in our DFT code (96 atoms): 26 s on 16 vCPUs (AMD EPYC).", "rev-vdW-DF2 single point on a slab in our DFT code, with a search for lower electronic states, 3 runs (96 to 105 atoms): 18 to 695 s each on 16 vCPUs (AMD EPYC).", "r²SCAN+rVV10 single point on a slab in our DFT code, with a search for lower electronic states, 2 runs (96 to 105 atoms): 173 to 282 s each on 16 vCPUs (AMD EPYC).", "optB88-vdW single point on a slab in our DFT code, with a search for lower electronic states, 2 runs (96 to 105 atoms): 42 to 64 s each on 16 vCPUs (AMD EPYC).", "RPBE single point on a slab in our DFT code, with a search for lower electronic states, 2 runs (96 to 105 atoms): 36 to 75 s each on 16 vCPUs (AMD EPYC, Intel Xeon).", "searches for saddles and their ends with a learned potential, and not DFT (105 atoms): 23 s on one shared H100.", "rev-vdW-DF2 force constants of an adsorbate by finite differences in our DFT code, 2 runs (105 atoms): 647 to 699 s each on 16 vCPUs (AMD EPYC, Intel Xeon)."]}